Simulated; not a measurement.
{"formula": "Cs2S3", "space_group": "Cmc2_1", "property": "effective masses", "method": {"name": "r²SCAN+rVV10 without spin–orbit coupling or phonons, as the bare bands' conductivity masses, averaged over each edge's carriers at 300 K", "program": "The DFT code and BoltzTraP2 26.3.1", "known_error": "We have no test on bands as narrow as its holes', whose masses depend strongly on the functional, and whose real carriers often hop as small polarons, while in our tests the electrons' masses of 12 semiconductors were 8% off HSE06's."}, "notes": ["A carrier's mass is the harmonic mean over directions.", "The distance to the next band is the least at one k-point, among the states within 0.1 eV of the edge.", "Coordinates of k are in the reciprocal axes of the conventional cell.", "The remaining notes are on the crystal's structure and ground state.", "The gap in r²SCAN+rVV10 is typically 20 to 30% too narrow, by our tests."], "values": {"electron_mass_mₑ": 0.67, "electron_masses_by_direction_mₑ": {"along a": 0.37, "along c": 0.7, "along b": 3.0}, "electron_density_of_states_mass_mₑ": 0.9, "effective_density_of_conduction_states_at_300_K_per_cm3": 2.1e+19, "conduction_bottom_at": "zone-boundary point k = (0, 1, 0)", "distance_to_the_next_conduction_band_eV": 1.03, "hole_mass_mₑ": 6.5, "hole_masses_by_direction_mₑ": {"along c": 4.1, "along a": 6.9, "along b": 14}, "hole_density_of_states_mass_mₑ": 7.1, "effective_density_of_valence_states_at_300_K_per_cm3": 4.7e+20, "valence_top_at": "near k = (0.64, 0, 0)", "distance_to_the_next_valence_band_eV": 0.0}, "structure": {"cell": {"a": 7.619, "b": 11.006, "c": 7.957}, "sites": [["Cs", "4a", 0, 0.0704, 0], ["Cs", "4a", 0, 0.3983, 0.7738], ["S", "4a", 0, 0.2938, 0.3053], ["S", "8b", 0.2204, 0.3346, 0.1599]], "relaxed_in": "r²SCAN+rVV10", "starting_structure": "a measured one from the Crystallography Open Database"}, "ground_state": {"method": "r²SCAN+rVV10", "program": "dft", "energy_above_hull_meV_per_atom": 0, "magnetic_order": "none"}, "run_times": {"this_property": ["r²SCAN+rVV10 single point with band energies, 2 runs (10 atoms, 36 k-points): 11 s (bands at 1 k-point) and 23 s (bands at 39 k-points) on 4 vCPUs (AMD EPYC).", "r²SCAN+rVV10 single point with band energies, 4 runs (10 atoms, 36 k-points): from 15 s (bands at 199 k-points) to 21 s (bands at 320 k-points) on 16 vCPUs (AMD EPYC), summing to 72 s.", "BoltzTraP2, band interpolation and Boltzmann transport (10 atoms, 3 bands, 337 irreducible k-points): 3 s on 4 vCPUs (AMD EPYC).", "Together these used 22 vCPU-minutes."]}}